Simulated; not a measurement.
{"material": "amorphous SiO₂/largely crystalline HfO₂ with an oxide layer of Ra", "family": "dipole layers between amorphous silica and largely crystalline hafnia", "design": {"dopant": "Ra", "codopant": null, "share": 50}, "added_cations_1e14_per_cm2": {"Ra": 7.26}, "method": "Learned potentials made this structure. NEP89 quenched the two films, and PET-MAD relaxed them, and then, with every mass set to 25 u, melted the middle of the stack at 5000 K, held it at 3200 K for 4.5 ps, cooled it to 1400 K in 9 ps and then to 100 K, and relaxed it. r²SCAN at 500 eV (PAW, Γ point, dipole correction) then relaxed it for up to 12 steps, towards 0.12 eV/Å. Atoms tagged 0 stayed where the potentials put them, and those tagged 2 moved as one body. The undoped stacks' and crystalline oxides' values were calculated beforehand in the DFT code, with the same PAW files. A threshold shift is the vacuum step of a blank, which is the same stack with a layer of HfO₂, less this stack's.", "check_against_measurements": "This method missed its check: for six elements, differences between mean shifts were 0.32 V off, where 0.25 was allowed and predicting no change gives 0.44. That supports a large change's direction, and not its size. The other quantities are unchecked. No measured shift was compared for Ra.", "limits": "There is no silicon channel, gate metal or fixed charge, and the layer was put at the interface by hand. The potentials have no explicit long-range electrostatics. PET-MAD's energies favour large dipoles more than r²SCAN's do, so it probably exaggerates differences between layers. The slab's free faces can set its gap. The melt's height is fixed by an assumed volume for each oxide, which the added thickness mostly repeats.", "note": "This is one small glass. Its step scatters from glass to glass by 0.6 to 1.2 V, depending on the layer, so only the mean of many is a prediction. A state's shares are as the DFT code divides it among the atoms, and another division would give other shares.", "zero_of_the_shifts": "The blank only adds HfO₂ to HfO₂, which should shift nothing, yet its vacuum step lies 0.26 ± 0.05 V from that of the stack with no layer, for an unknown cause. So the zero of these shifts is unsure by about that much, and those from the blank were mostly more negative than the measured ones.", "threshold_shift_of_all_cells_V": {"mean": -1.057, "standard_error": 0.083, "cells": 127, "mean_from_the_stack_with_no_layer": -0.793}, "r2SCAN": {"vacuum_step_hafnia_less_silica_eV": -0.571, "slab_gap_eV": 3.751, "highest_filled_state_shares": {"O": 0.91, "Si": 0.0, "Hf": 0.04, "Ra": 0.05}, "lowest_empty_state_shares": {"O": 0.65, "Si": 0.06, "Hf": 0.06, "Ra": 0.22}, "threshold_shift_V": -0.226, "largest_force_left_eV_per_angstrom": 0.066, "dopants": {"Ra": {"effective_coordination_number": 5.36, "oxygen_bond_angstrom": 2.744, "share_of_its_oxygens_on_Si": 0.39, "share_of_its_oxygens_on_Hf": 0.64}}, "Si_O_Si_bridges": 45, "oxygens_on_one_Si": 6, "O_O_bonds": 0}, "structure_from_the_learned_potentials": {"cell_angstrom": [10.5, 10.5, 30.0], "elements": "O Si O O Si O O O Si O O O Si Si O O Si O O Si Si Si O O O O O O O Si Si O O Si O Si Si O Si O O O O O O O Si O O Si O Si O Si O Si O O O Si O O O Si O O Si Si O O O O O O Hf O O Hf O Hf O Hf O O Hf O O O O O O Hf O O Hf Hf O O Hf O Hf O O O O O O Hf Hf Hf O Hf O Hf Hf O Hf O O O O Hf O O O Hf Hf O O Hf O O O Hf O O Hf O O O Hf O O O Ra O Ra Ra Ra O Ra O O Ra O Ra O O Ra O", "tags": "1110100111100111100000000110110111001101000010001111101001101001000010112221222212112121221121211111221121111122211211221122122112221211122212211111111111111111", "positions_angstrom": [[0.164, 6.72, 14.823], [1.943, 8.14, 11.767], [5.898, 6.057, 9.195], [5.727, 4.44, 7.341], [6.149, 8.157, 10.933], [9.86, 3.636, 5.941], [4.069, 10.345, 7.679], [7.526, 7.705, 10.262], [0.819, 2.12, 11.922], [6.864, 3.834, 9.717], [8.585, 7.505, 13.519], [3.89, 1.062, 5.337], [5.192, 7.603, 6.125], [6.019, 0.838, 10.892], [0.609, 5.203, 9.971], [3.158, 5.912, 9.3], [1.579, 6.33, 9.324], [2.062, 2.992, 5.69], [9.553, 6.292, 6.099], [6.739, 4.906, 8.498], [4.602, 10.347, 6.134], [10.162, 10.208, 6.567], [0.714, 2.523, 7.877], [4.682, 3.587, 5.253], [3.867, 2.398, 7.596], [6.112, 7.479, 12.42], [10.244, 1.697, 12.988], [0.279, 1.008, 5.769], [8.843, 2.195, 9.127], [8.556, 8.703, 9.421], [3.622, 2.554, 5.976], [1.517, 7.669, 10.258], [4.724, 1.019, 11.889], [7.018, 6.869, 13.688], [6.201, 0.14, 6.302], [4.479, 6.776, 8.969], [10.182, 7.131, 13.366], [1.026, 3.744, 12.044], [4.22, 1.172, 8.621], [3.14, 1.005, 9.829], [7.399, 4.626, 5.365], [4.439, 8.884, 5.427], [8.222, 4.952, 7.812], [5.248, 6.187, 5.33], [5.653, 1.228, 9.374], [1.017, 6.368, 7.806], [5.783, 4.693, 5.748], [9.318, 7.638, 8.434], [10.139, 5.871, 12.365], [10.445, 4.704, 11.318], [2.686, 9.626, 11.702], [3.193, 0.628, 11.397], [0.521, 1.65, 10.381], [8.778, 4.847, 6.265], [6.358, 9.788, 11.192], [7.301, 9.563, 6.804], [8.658, 9.953, 6.026], [9.061, 3.856, 11.165], [2.836, 7.171, 12.634], [10.303, 7.266, 7.19], [7.283, 1.807, 11.296], [10.142, 0.188, 8.121], [4.367, 7.405, 7.495], [8.039, 2.928, 10.299], [7.586, 9.566, 8.407], [0.325, 8.695, 6.536], [10.347, 1.604, 8.888], [0.586, 2.57, 6.262], [1.53, 0.385, 19.261], [6.732, 8.081, 6.402], [9.299, 9.585, 10.492], [4.752, 7.961, 10.116], [8.765, 9.36, 22.733], [5.265, 6.637, 22.932], [1.766, 8.111, 24.318], [1.224, 3.172, 19.165], [3.507, 1.716, 24.742], [0.012, 0.275, 23.212], [5.258, 4.108, 22.735], [0.012, 5.524, 23.219], [6.554, 10.172, 17.575], [5.268, 8.111, 24.322], [3.846, 6.064, 20.856], [10.064, 8.57, 20.101], [7.013, 0.273, 23.219], [8.832, 6.072, 18.78], [7.011, 1.713, 24.747], [6.696, 3.221, 20.388], [0.015, 9.407, 24.685], [1.763, 6.637, 22.93], [9.748, 10.207, 17.508], [7.371, 4.455, 18.887], [1.762, 1.388, 22.926], [6.076, 3.448, 17.634], [8.759, 2.86, 24.323], [1.877, 1.901, 20.641], [3.502, 0.678, 21.164], [2.037, 8.445, 16.315], [8.48, 2.304, 20.95], [7.196, 5.857, 21.101], [1.76, 2.859, 24.319], [7.018, 9.407, 24.695], [5.941, 5.945, 18.768], [3.47, 3.173, 20.592], [3.515, 6.967, 24.742], [10.245, 1.809, 15.871], [4.194, 1.843, 15.879], [5.059, 2.115, 20.92], [8.815, 1.577, 17.097], [5.568, 6.933, 20.45], [0.012, 1.712, 24.743], [3.513, 5.524, 23.217], [8.764, 6.638, 22.931], [5.694, 1.584, 17.065], [0.018, 4.658, 18.562], [8.762, 1.39, 22.93], [10.116, 10.386, 19.46], [4.757, 8.664, 19.731], [3.517, 9.409, 24.693], [0.016, 6.965, 24.746], [3.308, 5.832, 15.749], [8.931, 6.963, 20.662], [5.27, 9.358, 22.737], [5.263, 1.386, 22.933], [5.103, 1.244, 19.062], [8.766, 8.111, 24.32], [7.012, 5.523, 23.22], [0.53, 4.693, 16.612], [10.389, 1.192, 21.114], [3.512, 0.274, 23.216], [7.003, 4.155, 24.696], [1.769, 9.358, 22.732], [10.497, 5.895, 21.086], [5.259, 2.861, 24.321], [6.874, 0.684, 21.127], [8.77, 3.616, 17.522], [6.218, 9.952, 19.532], [8.754, 4.11, 22.738], [7.017, 6.963, 24.747], [1.76, 4.108, 22.736], [1.578, 6.505, 16.349], [0.005, 4.155, 24.692], [3.508, 4.158, 24.693], [8.544, 1.213, 19.211], [8.746, 10.236, 12.832], [6.454, 7.632, 14.988], [3.655, 4.593, 18.433], [3.997, 8.428, 14.558], [1.836, 0.624, 16.556], [7.311, 1.62, 15.829], [9.335, 3.912, 14.689], [6.953, 5.277, 13.795], [9.144, 3.812, 19.975], [8.193, 8.024, 16.942], [1.407, 6.242, 18.385], [2.192, 8.047, 20.33], [2.32, 1.608, 12.33], [7.354, 8.333, 19.922], [4.505, 4.057, 14.207], [0.506, 8.358, 12.66]]}, "structure_after_r2SCAN": {"cell_angstrom": [10.5, 10.5, 30.0], "elements": "O Si O O Si O O O Si O O O Si Si O O Si O O Si Si Si O O O O O O O Si Si O O Si O Si Si O Si O O O O O O O Si O O Si O Si O Si O Si O O O Si O O O Si O O Si Si O O O O O O Hf O O Hf O Hf O Hf O O Hf O O O O O O Hf O O Hf Hf O O Hf O Hf O O O O O O Hf Hf Hf O Hf O Hf Hf O Hf O O O O Hf O O O Hf Hf O O Hf O O O Hf O O Hf O O O Hf O O O Ra O Ra Ra Ra O Ra O O Ra O Ra O O Ra O", "tags": "1110100111100111100000000110110111001101000010001111101001101001000010112221222212112121221121211111221121111122211211221122122112221211122212211111111111111111", "positions_angstrom": [[-0.048, 6.691, 14.77], [1.922, 8.067, 11.757], [5.894, 6.052, 9.183], [5.727, 4.44, 7.341], [6.127, 8.165, 10.908], [9.86, 3.636, 5.941], [4.069, 10.345, 7.679], [7.492, 7.702, 10.218], [0.778, 2.021, 11.891], [6.868, 3.826, 9.703], [8.527, 7.426, 13.201], [3.89, 1.062, 5.337], [5.192, 7.603, 6.125], [6.005, 0.84, 10.874], [0.671, 5.091, 9.912], [3.172, 5.885, 9.268], [1.589, 6.282, 9.319], [2.062, 2.992, 5.69], [9.553, 6.292, 6.099], [6.739, 4.906, 8.498], [4.602, 10.347, 6.134], [10.162, 10.208, 6.567], [0.714, 2.523, 7.877], [4.682, 3.587, 5.253], [3.867, 2.398, 7.596], [6.022, 7.466, 12.363], [10.1, 1.654, 12.845], [0.279, 1.008, 5.769], [8.841, 2.186, 9.111], [8.553, 8.703, 9.438], [3.622, 2.554, 5.976], [1.481, 7.617, 10.235], [4.696, 1.031, 11.848], [7.002, 6.823, 13.562], [6.201, 0.14, 6.302], [4.479, 6.776, 8.969], [10.125, 7.087, 13.264], [1.046, 3.635, 12.01], [4.22, 1.172, 8.621], [3.138, 0.97, 9.815], [7.399, 4.626, 5.365], [4.439, 8.884, 5.427], [8.222, 4.952, 7.812], [5.248, 6.187, 5.33], [5.658, 1.242, 9.349], [1.017, 6.368, 7.806], [5.783, 4.693, 5.748], [9.318, 7.638, 8.434], [10.262, 5.812, 12.295], [10.507, 4.625, 11.276], [2.739, 9.523, 11.672], [3.177, 0.547, 11.381], [0.564, 1.608, 10.328], [8.778, 4.847, 6.265], [6.345, 9.793, 11.165], [7.301, 9.563, 6.804], [8.658, 9.953, 6.026], [9.08, 3.844, 11.128], [2.784, 7.032, 12.564], [10.303, 7.266, 7.19], [7.266, 1.807, 11.286], [10.142, 0.188, 8.121], [4.367, 7.405, 7.495], [8.041, 2.912, 10.296], [7.586, 9.566, 8.407], [0.325, 8.695, 6.536], [10.347, 1.604, 8.888], [0.586, 2.57, 6.262], [1.46, 0.128, 19.115], [6.732, 8.081, 6.402], [9.281, 9.579, 10.514], [4.736, 7.983, 10.07], [8.661, 9.174, 22.589], [5.162, 6.451, 22.788], [1.662, 7.925, 24.174], [1.095, 2.917, 18.962], [3.404, 1.529, 24.597], [-0.092, 0.089, 23.067], [5.155, 3.922, 22.591], [-0.092, 5.338, 23.074], [6.249, 9.83, 17.586], [5.164, 7.924, 24.178], [3.698, 5.765, 20.844], [9.784, 8.377, 19.767], [6.91, 0.087, 23.075], [8.704, 5.875, 18.662], [6.907, 1.527, 24.603], [6.611, 3.014, 20.255], [-0.088, 9.22, 24.541], [1.66, 6.45, 22.786], [9.685, 10.087, 17.3], [7.262, 4.261, 18.756], [1.658, 1.201, 22.782], [6.035, 3.199, 17.501], [8.656, 2.674, 24.178], [1.789, 1.648, 20.442], [3.442, 0.469, 21.027], [1.98, 8.239, 16.193], [8.394, 2.092, 20.771], [7.063, 5.618, 20.969], [1.656, 2.673, 24.175], [6.915, 9.22, 24.551], [5.778, 5.692, 18.652], [3.337, 2.952, 20.432], [3.411, 6.781, 24.597], [10.234, 1.727, 15.693], [4.149, 1.618, 15.842], [4.955, 1.971, 20.798], [8.825, 1.474, 16.909], [5.376, 6.654, 20.339], [-0.092, 1.526, 24.599], [3.409, 5.338, 23.072], [8.66, 6.451, 22.787], [5.654, 1.315, 16.997], [-0.095, 4.447, 18.363], [8.658, 1.204, 22.785], [10.025, 10.209, 19.246], [4.461, 8.333, 19.636], [3.414, 9.223, 24.549], [-0.087, 6.778, 24.602], [3.173, 5.616, 15.597], [8.752, 6.782, 20.51], [5.167, 9.171, 22.592], [5.16, 1.2, 22.789], [4.984, 1.089, 18.966], [8.662, 7.924, 24.175], [6.909, 5.336, 23.076], [0.383, 4.549, 16.415], [10.296, 0.963, 20.963], [3.409, 0.087, 23.072], [6.899, 3.969, 24.552], [1.666, 9.172, 22.588], [10.366, 5.797, 20.977], [5.156, 2.675, 24.177], [6.764, 0.482, 20.988], [8.678, 3.488, 17.362], [5.864, 9.683, 19.516], [8.65, 3.923, 22.594], [6.913, 6.777, 24.603], [1.656, 3.922, 22.592], [1.46, 6.338, 16.207], [-0.099, 3.969, 24.548], [3.404, 3.972, 24.549], [8.503, 1.085, 19.018], [8.622, 10.182, 12.948], [6.56, 7.611, 14.883], [3.53, 4.275, 18.181], [4.017, 8.176, 14.557], [1.781, 0.354, 16.398], [7.27, 1.258, 15.734], [9.283, 3.863, 14.483], [6.856, 5.238, 13.662], [9.054, 3.626, 19.837], [8.035, 7.904, 17.002], [1.312, 5.997, 18.223], [1.922, 7.679, 20.235], [2.244, 1.448, 12.333], [7.064, 8.116, 19.965], [4.441, 3.88, 14.106], [0.495, 8.328, 12.635]]}, "run_times": ["melt and quench of 2 cells with the learned potential PET-MAD, 64 runs (160 atoms): 1,939 to 7,159 s each on 4 vCPUs (AMD EPYC, Intel Xeon).", "r²SCAN relaxation, 127 runs (160 atoms): 325 to 2,593 s each on 16 vCPUs (AMD EPYC, Intel Xeon).", "HSE06 single point, 4 runs (160 atoms): 514 to 801 s each on 16 vCPUs (AMD EPYC, Intel Xeon)."]}